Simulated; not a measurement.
{"property": "core-level binding energies and their shifts (XPS)", "surface": "bare amorphous InGaZnO₄", "species": "SiH2I2 (diiodosilane), after a reaction on the surface. It is split into H2ISi (bonded to the surface's O) and I (bonded to the surface's Zn). Within the adsorbate 1 I–Si bond opened. Within the slab 2 Zn–O bonds opened and 1 Zn–O bond formed.", "structure_from": "r²SCAN+rVV10 in our DFT code relaxed it, after a search with a learned potential. That search was for the whole adsorbate and met this product on the way, so other products may lie lower, and the barrier to it wasn't calculated. In that functional it lies at -3.31 eV from the clean slab and the free adsorbate.", "slab": "The slab was cut from a glass that the learned potential PET-MAD-S 1.6 quenched from the melt, and that r²SCAN+rVV10 relaxed to zero stress. Its lower part is held, and carries three split water molecules. That potential placed the water, and annealed the slab, and r²SCAN+rVV10 then chose among several forms. Here its cell has 51 O, 12 Zn, 12 In, 12 Ga, 8 H, Si and 2 I in all, on 1.16 nm², which makes 0.86 of the added species per nm². This is one patch of 1.2 nm² of one glass, whose sites differ from each other and from other patches'.", "definition": "A binding energy is the energy that takes one electron out of that atom's core shell, with the other electrons relaxed and the nuclei held, as in the main line of an X-ray photoelectron spectrum (XPS). It counts from the clean face's vacuum level, with the substrate's own lines held where they are on the clean face, as spectra are aligned in practice. A measured spectrum counts from the sample's Fermi level, and so lies several eV lower, so it's the distances between the lines here, the substrate's included, that compare with one. A shift is this line less the other, so that a positive one is a higher binding energy. Its initial-state part is the change in the depth of the shell's Kohn–Sham level without a hole, and its final-state part is the rest, which is negative where the hole is better screened. Satellites, multiplets and vibrations are left out.", "method": "Plane-wave PAW DFT in VASP 6.6.1, in r²SCAN, HSE06 and PBEsol, all on that one structure, with a cutoff of 450 eV, real-space projectors, Gaussian smearing of 0.05 eV, the Γ point, and the Coulomb kernel cut off across the vacuum. The PAW files are O, Zn, In_d, Ga_d, H, Si_GW and I. Each energy is the difference of two self-consistent total energies, with and without the hole (ΔSCF). The hole is spherical and has no spin, and the rest of the core is frozen. The runs have no spin. The electron leaves the slab. Our own classical correction turns the thin slab, with a hole in every cell, into a thick solid with one hole. It treats the hole as a charge in a layered dielectric (after Komsa and Pasquarello, Phys. Rev. Lett. 110, 095505, 2013), whose permittivity is the slab's own answer to a field in r²SCAN. With a hole the bands' fillings are held, with few or no empty bands, so VASP's warnings of too few bands and of their order are expected. The energy is minimised until a step gains under 3 meV, or for at most 16 steps (twice, if those still gain over 30), in PBEsol from the ground state's orbitals, and then in each other functional from the last one's. That aims at the state which grows out of the ground state, though where the hole pulls an empty level down, electrons can drift into it. Charges are Bader's, from critic2, and count the hole's own. They're only a rough guide to a shift, since a hole makes its atom's basin swell, and the border between two atoms of one element moves easily. So a species' gain of Bader electrons overstates what the hole draws from the slab, most of all where its atom is bonded to the surface. A bond here is a distance within about 0.4 Å of the sum of two covalent radii. For H that is 0.3 Å, so a line's fragment may be named without an H that bridges to the surface.", "scale": "The calculation gives only differences, so each functional is made to match one measured line of each element, which no shift depends on: Si 2p3/2 at 107.1 eV in SiH4 gas (our estimate from the 107.3 eV that Ozaki et al., 2016 give for Si 2p, which we take for the doublet's centre); I 3d5/2 at 627.56 eV in HI gas (as given by Beach, 1985); Zn 2p3/2 at 1021.8 eV from the Fermi level in zinc (as given by the X-Ray Data Booklet), with HSE06 made to match r²SCAN on ZnMe2 gas instead; O 1s at 539.9 eV in H2O gas (as given by Ozaki et al., 2016); Ga 2p3/2 at 1116.4 eV from the Fermi level in gallium (as given by the X-Ray Data Booklet), with HSE06 made to match r²SCAN on GaMe3 gas instead; In 3d5/2 at 443.9 eV from the Fermi level in indium (as given by the X-Ray Data Booklet), with HSE06 made to match r²SCAN on InMe3 gas instead. ", "known_errors": "Our lab check was on OH, water and small molecules on oxides, half of them on TiO₂. r²SCAN missed 14 measured shifts between two lines of one element in one sample by 0.30 eV on average, or 11% of their mean size (HSE06 by 0.31 eV and PBEsol by 0.29 eV), and by 1.1 at most, and had the right sign in 14 of the 14 of 0.2 eV or more. It missed 4 distances between lines of unlike elements by 0.34 eV on average, or 0.16% (HSE06 by 0.26 eV and PBEsol by 0.53 eV), and by 0.5 at most. That met our own marks. It had no case like this one, with such a species on this sort of substrate, so these values' errors may be larger. The scale of Zn, Ga and In is set in a metallic crystal, and carries over to other materials less well. On such scales r²SCAN's binding energies of gases were off from measurements by -0.1 to +0.1 eV for Sn, -1.2 to -0.3 eV for Ti, -1.1 to -0.3 eV for Cr, +0.3 to +0.4 eV for Fe and +0.2 to +0.9 eV for Co (at most 0.3%), and no other element was tested. A distance between such a line and another element's has that error too, and shifts between like compounds should be surer. On the molecules by which we chose the PAW files, r²SCAN's shifts differed on average from those of all-electron PySCF, whose whole core relaxes, by 0.18 eV for Si (7%; 6 molecules; 0.11 eV in the final-state part alone), 0.05 eV for I (1%; 3 molecules; 0.32 eV in the final-state part alone), 0.14 eV for Zn (6%; 3 molecules; 0.29 eV in the final-state part alone), 0.03 eV for O (2%; 8 molecules; 0.05 eV in the final-state part alone), 0.04 eV for Ga (2%; 4 molecules; 0.29 eV in the final-state part alone) and 0.04 eV for In (2%; 3 molecules; 0.08 eV in the final-state part alone). In tests on a few insulators and semiconductors, a line moved by 0.03 eV on average and 0.16 at most with the holes twice as far apart, at the same coverage (21 holes, in PBEsol); by 0.03 eV on average and 0.10 at most with a thicker slab (9 holes, in PBEsol); by 0.01 eV on average and 0.08 at most with a finer k-mesh (15 holes, in PBEsol); by 0.03 eV on average and 0.13 at most with a cutoff of 600 eV and exact projectors (9 holes, in r²SCAN). Between our thin slabs of one compound, the distance of the substrate's own lines from each other varies by up to about 0.4 eV (0.7 in SrTiO₃). No shift of a surface species from a free molecule was checked against measurements, and such a one also has the error of the face's vacuum level. The lines are for this coverage, and include the field of the species in the other cells. In three PBEsol tests outside metals, a quarter of the coverage moved a line by 0.14 to 0.37 eV, or 14 to 27% of the species' change to the vacuum level. A line also depends on its structure: bonds 0.02 Å shorter moved one molecule's Hf 4f by 0.22 eV.", "substrate": {"about": "Its own lines are of a hole on one atom near the clean slab's middle, which is only 5 Å under its outermost atoms, moved by their initial-state shifts to the mean of that element's atoms there.", "binding_energy_eV": {"In 3d5/2": {"r²SCAN": 450.38, "HSE06": 450.5, "PBEsol": 450.19}, "Ga 2p3/2": {"r²SCAN": 1123.01, "HSE06": 1123.15, "PBEsol": 1122.76}, "Zn 2p3/2": {"r²SCAN": 1027.16, "HSE06": 1027.3, "PBEsol": 1027.0}, "O 1s": {"r²SCAN": 536.04, "HSE06": 536.05, "PBEsol": 536.09}}, "standard_deviation_of_those_atoms'_levels_in_r²SCAN_eV": {"In": 0.25, "Ga": 0.2, "Zn": 0.23, "O": 0.27}, "electronic_permittivity_in_the_slab's_middle_in_r²SCAN": 4.2, "change_of_the_vacuum_level_from_the_clean_face's_in_r²SCAN_eV": -0.2}, "lines": [{"line": "Si 2p3/2", "atom": "Si1", "which_is": "Si in H2ISi, bonded to 2 H and I, and to O of the surface", "atoms_like_it_with_itself": 1, "bond_lengths_ang": {"H": [1.47, 1.48], "I": [2.47], "surface O": [1.63]}, "height_over_the_clean_face's_outermost_heavy_atom_ang": 1.5, "binding_energy_eV": {"r²SCAN": 107.34, "HSE06": 107.41, "PBEsol": 107.21}, "shifts": [{"from": "free SiH2I2's Si bonded to 2 H and 2 I", "eV": {"r²SCAN": -0.69, "HSE06": -0.66, "PBEsol": -0.76}, "initial-state_part_in_r²SCAN_eV": -0.08, "final-state_part_in_r²SCAN_eV": -0.61}], "in_r²SCAN": {"bader_charge_without_and_with_the_hole_e": [2.67, 1.85], "species'_gain_of_bader_electrons_with_the_hole": 0.29, "correction_for_the_hole's_images_already_included_eV": 3.06}}, {"line": "I 3d5/2", "atom": "I2", "which_is": "I, bonded to 3 Zn of the surface", "atoms_like_it_with_itself": 1, "bond_lengths_ang": {"surface Zn": [2.67, 2.78, 2.78]}, "height_over_the_clean_face's_outermost_heavy_atom_ang": -0.7, "binding_energy_eV": {"r²SCAN": 626.58, "HSE06": 626.67, "PBEsol": 626.48}, "shifts": [{"from": "free SiH2I2's I bonded to Si", "eV": {"r²SCAN": -0.06, "HSE06": 0.02, "PBEsol": -0.16}, "initial-state_part_in_r²SCAN_eV": 1.41, "final-state_part_in_r²SCAN_eV": -1.47}], "in_r²SCAN": {"bader_charge_without_and_with_the_hole_e": [-0.41, 0.17], "species'_gain_of_bader_electrons_with_the_hole": 0.36, "correction_for_the_hole's_images_already_included_eV": 2.67}}, {"line": "I 3d5/2", "atom": "I3", "which_is": "I in H2ISi, bonded to Si", "atoms_like_it_with_itself": 1, "bond_lengths_ang": {"Si": [2.47]}, "height_over_the_clean_face's_outermost_heavy_atom_ang": 1.2, "binding_energy_eV": {"r²SCAN": 625.91, "HSE06": 625.94, "PBEsol": 625.88}, "shifts": [{"from": "free SiH2I2's I bonded to Si", "eV": {"r²SCAN": -0.73, "HSE06": -0.71, "PBEsol": -0.77}, "initial-state_part_in_r²SCAN_eV": 0.27, "final-state_part_in_r²SCAN_eV": -1.0}], "in_r²SCAN": {"bader_charge_without_and_with_the_hole_e": [-0.57, 0.12], "species'_gain_of_bader_electrons_with_the_hole": 0.16, "correction_for_the_hole's_images_already_included_eV": 3.04}}, {"line": "Zn 2p3/2", "atom": "Zn4", "which_is": "surface Zn bonded to 3 O, and to I of the species", "atoms_like_it_with_itself": 3, "bond_lengths_ang": {"O": [1.85, 1.95, 1.96], "species I": [2.78]}, "height_over_the_clean_face's_outermost_heavy_atom_ang": -0.9, "binding_energy_eV": {"r²SCAN": 1027.97, "HSE06": 1028.11, "PBEsol": 1027.81}, "shifts": [{"from": "the substrate's own line", "eV": {"r²SCAN": 0.81, "HSE06": 0.82, "PBEsol": 0.82}, "initial-state_part_in_r²SCAN_eV": 0.78, "final-state_part_in_r²SCAN_eV": 0.03}], "in_r²SCAN": {"bader_charge_without_and_with_the_hole_e": [1.24, 1.79], "range_of_the_like_atoms'_initial-state_shifts_from_this_one_eV": [-0.01, 0.05], "correction_for_the_hole's_images_already_included_eV": 2.7}}, {"line": "O 1s", "atom": "O5", "which_is": "surface O bonded to 2 Zn, and to Si of the species", "atoms_like_it_with_itself": 1, "bond_lengths_ang": {"Zn": [1.96, 1.96], "species Si": [1.63]}, "height_over_the_clean_face's_outermost_heavy_atom_ang": 0.1, "binding_energy_eV": {"r²SCAN": 537.18, "HSE06": 537.15, "PBEsol": 537.21}, "shifts": [{"from": "the substrate's own line", "eV": {"r²SCAN": 1.15, "HSE06": 1.1, "PBEsol": 1.13}, "initial-state_part_in_r²SCAN_eV": 0.48, "final-state_part_in_r²SCAN_eV": 0.67}], "in_r²SCAN": {"bader_charge_without_and_with_the_hole_e": [-1.48, -0.88], "correction_for_the_hole's_images_already_included_eV": 2.87}}, {"line": "Zn 2p3/2", "atom": "Zn6", "which_is": "surface Zn bonded to 4 O", "atoms_like_it_with_itself": 1, "bond_lengths_ang": {"O": [1.87, 1.94, 1.96, 2.24]}, "height_over_the_clean_face's_outermost_heavy_atom_ang": -1.4, "binding_energy_eV": {"r²SCAN": 1027.34, "HSE06": 1027.46, "PBEsol": 1027.19}, "shifts": [{"from": "the substrate's own line", "eV": {"r²SCAN": 0.18, "HSE06": 0.16, "PBEsol": 0.19}, "initial-state_part_in_r²SCAN_eV": 0.06, "final-state_part_in_r²SCAN_eV": 0.12}], "in_r²SCAN": {"bader_charge_without_and_with_the_hole_e": [1.3, 1.89], "correction_for_the_hole's_images_already_included_eV": 2.68}}], "agreement_of_the_functionals": {"shifts_whose_sign_they_agree_on": 5, "shifts_whose_sign_they_disagree_on": 0, "other_shifts_within_0.1_eV_of_zero_in_one_or_more": 1, "their_mean_span": "0.07 eV, or 12% of the shifts' mean size"}, "clean_face's_top_atoms'_binding_energies_in_r²SCAN_eV": ["Zn bonded to 3 O, 3.0 Å deep: 1027.48", "Zn bonded to 3 O, 1.9 Å deep: 1028.13", "O bonded to Ga and In, 0.0 Å deep: 535.19", "O bonded to 2 Ga and Zn, 3.1 Å deep: 536.43", "O bonded to Zn and 2 Ga, 0.9 Å deep: 537.14", "O bonded to Ga, Zn and In, 2.0 Å deep: 536.06", "O bonded to Ga, Zn and In, 2.1 Å deep: 536.50", "O bonded to 3 Ga, 2.8 Å deep: 535.98", "O bonded to 3 Ga, 1.5 Å deep: 537.15", "O bonded to 2 Ga, 0.4 Å deep: 535.70"], "structure": {"about": "In Å, with z along the outward normal. The atoms with lines are numbered, and the rest of the species and the slab's nearest atoms follow.", "cell_ang": [[10.829, 0.0, 0.0], [0.318, 10.751, 0.0], [0.0, 0.0, 24.0]], "atoms": ["Si1 0.00 0.00 0.00", "I2 4.41 -1.35 -2.25", "I3 -1.95 1.48 -0.29", "Zn4 1.65 -1.51 -2.46", "O5 0.71 -0.10 -1.47", "Zn6 0.05 0.97 -2.97", "H 0.89 0.67 0.97", "H -0.46 -1.31 0.49", "O 1.00 -3.22 -2.20", "O 0.47 2.72 -3.48", "O -1.68 0.61 -3.76", "O 1.45 -0.40 -4.06", "Zn 3.26 0.36 -3.95", "Zn 5.60 -1.36 -4.77", "O -1.99 -2.18 -1.92", "Ga -0.81 -3.29 -2.74", "Ga -2.15 -1.10 -3.38", "O -0.87 -2.25 -4.30", "In 1.63 2.73 -5.28", "Ga -0.71 4.09 -3.84", "Ga 0.87 -0.81 -5.78", "Ga 1.44 -4.94 -2.69", "O 0.98 0.97 -6.36", "In -2.54 1.90 -5.22"]}, "run_times": ["the ground state of a slab in VASP, in PBEsol and then r²SCAN and then HSE06, with its answer to a field (98 atoms): 1,415 s on 16 vCPUs (Intel Xeon).", "a core hole of a slab in VASP, in PBEsol and then r²SCAN and then HSE06, 6 runs (98 atoms): 912 to 1,083 s each on 16 vCPUs (AMD EPYC, Intel Xeon)."]}